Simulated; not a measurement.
{"material": "amorphous SiO₂/largely crystalline HfO₂ with an oxide layer of 50% Lu and 50% Mg", "family": "dipole layers between amorphous silica and largely crystalline hafnia", "design": {"dopant": "Mg", "codopant": "Lu", "share": 50}, "added_cations_1e14_per_cm2": {"Lu": 3.63, "Mg": 3.63}, "method": "Learned potentials made this structure. NEP89 quenched the two films, and PET-MAD relaxed them, and then, with every mass set to 25 u, melted the middle of the stack at 5000 K, held it at 3200 K for 4.5 ps, cooled it to 1400 K in 9 ps and then to 100 K, and relaxed it. r²SCAN at 500 eV (PAW, Γ point, dipole correction) then relaxed it for up to 12 steps, towards 0.12 eV/Å. Atoms tagged 0 stayed where the potentials put them, and those tagged 2 moved as one body. The undoped stacks' and crystalline oxides' values were calculated beforehand in the DFT code, with the same PAW files. A threshold shift is the vacuum step of a blank, which is the same stack with a layer of HfO₂, less this stack's.", "check_against_measurements": "This method missed its check: for six elements, differences between mean shifts were 0.32 V off, where 0.25 was allowed and predicting no change gives 0.44. That supports a large change's direction, and not its size. The other quantities are unchecked. No measured shift was compared for Lu.", "limits": "There is no silicon channel, gate metal or fixed charge, and the layer was put at the interface by hand. The potentials have no explicit long-range electrostatics. PET-MAD's energies favour large dipoles more than r²SCAN's do, so it probably exaggerates differences between layers. The slab's free faces can set its gap. The melt's height is fixed by an assumed volume for each oxide, which the added thickness mostly repeats.", "note": "This is one small glass. Its step scatters from glass to glass by 0.6 to 1.2 V, depending on the layer, so only the mean of many is a prediction. A state's shares are as the DFT code divides it among the atoms, and another division would give other shares.", "zero_of_the_shifts": "The blank only adds HfO₂ to HfO₂, which should shift nothing, yet its vacuum step lies 0.26 ± 0.05 V from that of the stack with no layer, for an unknown cause. So the zero of these shifts is unsure by about that much, and those from the blank were mostly more negative than the measured ones.", "threshold_shift_of_all_cells_V": {"mean": -0.289, "standard_error": 0.077, "cells": 128, "mean_from_the_stack_with_no_layer": -0.025}, "r2SCAN": {"vacuum_step_hafnia_less_silica_eV": -0.06, "slab_gap_eV": 4.17, "highest_filled_state_shares": {"Si": 0.0, "O": 0.95, "Hf": 0.04, "Lu": 0.0, "Mg": 0.0}, "lowest_empty_state_shares": {"Si": 0.2, "O": 0.68, "Hf": 0.03, "Lu": 0.04, "Mg": 0.04}, "threshold_shift_V": -1.853, "largest_force_left_eV_per_angstrom": 0.116, "dopants": {"Lu": {"effective_coordination_number": 4.18, "oxygen_bond_angstrom": 2.152, "share_of_its_oxygens_on_Si": 0.76, "share_of_its_oxygens_on_Hf": 0.35}, "Mg": {"effective_coordination_number": 4.38, "oxygen_bond_angstrom": 2.024, "share_of_its_oxygens_on_Si": 0.44, "share_of_its_oxygens_on_Hf": 0.56}}, "Si_O_Si_bridges": 39, "oxygens_on_one_Si": 18, "O_O_bonds": 0}, "structure_from_the_learned_potentials": {"cell_angstrom": [10.5, 10.5, 29.0], "elements": "Si Si O O O O Si Si O Si Si Si O O Si O O O O O Si Si Si O Si Si O O Si Si O Si O O O O O Si Si O O O O O O O O O O O Si O Si O O O Si O O O Si O O O O O O O O Si Si O O O O O O O O Hf Hf O Hf Hf O O Hf O O Hf Hf O O O Hf O O O O O O O Hf O O Hf Hf Hf Hf O O Hf Hf O O O Hf Hf O O O O O O Hf O O Hf Hf O O O O Hf O O Hf O O O Hf O Hf O O O Lu Lu O O Lu O Mg O O O Mg Mg Mg O O Lu", "tags": "010100010111011111010101011000001110111100011011101101011010000110011010122222112222222112211212121211111112222112212221112122121212211111221111111111111111111111", "positions_angstrom": [[0.085, 1.847, 6.489], [1.008, 8.04, 9.453], [5.733, 1.923, 9.152], [10.146, 0.388, 11.002], [9.48, 2.924, 5.858], [9.494, 8.159, 6.429], [8.336, 3.964, 6.485], [1.772, 0.296, 16.466], [6.788, 7.422, 6.199], [2.72, 3.361, 11.283], [6.833, 2.074, 10.325], [10.047, 9.344, 11.497], [6.843, 3.628, 5.91], [3.978, 7.151, 12.218], [5.156, 7.711, 11.328], [1.775, 4.689, 11.54], [5.918, 8.988, 12.01], [9.224, 9.915, 15.581], [8.656, 5.58, 6.38], [9.79, 9.247, 13.091], [0.212, 9.227, 6.78], [0.267, 1.836, 11.393], [4.4, 2.756, 8.757], [0.036, 2.138, 12.917], [8.275, 7.118, 6.861], [8.887, 7.108, 9.863], [8.401, 0.848, 17.958], [4.267, 8.167, 5.418], [3.259, 9.254, 6.168], [3.869, 7.798, 8.536], [1.657, 8.867, 6.057], [5.261, 3.991, 6.171], [6.833, 3.689, 10.704], [8.548, 5.714, 10.699], [2.913, 0.629, 17.704], [4.216, 2.88, 5.546], [8.855, 8.468, 10.752], [6.15, 10.462, 12.708], [8.151, 4.327, 13.864], [3.641, 3.484, 9.96], [1.594, 2.156, 5.94], [10.28, 0.24, 6.293], [2.362, 7.375, 8.964], [4.696, 8.185, 9.844], [3.642, 3.287, 12.588], [8.092, 7.309, 8.481], [8.233, 1.694, 9.592], [8.155, 7.657, 14.572], [2.473, 4.212, 14.807], [3.715, 9.208, 7.738], [7.044, 5.185, 11.294], [4.935, 0.536, 13.566], [5.203, 6.975, 6.097], [6.144, 6.444, 10.888], [8.313, 3.641, 8.065], [7.5, 10.246, 13.679], [8.599, 9.16, 14.287], [0.012, 2.103, 8.091], [10.449, 6.78, 9.513], [4.516, 6.73, 7.537], [3.172, 1.799, 6.217], [5.078, 5.465, 5.471], [3.427, 1.845, 7.828], [1.405, 6.915, 14.257], [10.077, 3.12, 10.407], [3.462, 0.288, 5.661], [4.916, 3.97, 7.784], [0.943, 8.662, 10.958], [6.576, 1.058, 11.545], [9.313, 2.744, 8.959], [3.793, 4.653, 15.679], [0.502, 9.185, 8.399], [1.919, 1.341, 15.274], [4.338, 4.291, 21.769], [1.861, 2.536, 23.527], [4.67, 6.041, 23.581], [9.92, 2.534, 23.582], [1.862, 6.038, 23.528], [5.733, 9.495, 19.771], [1.653, 7.303, 16.216], [3.228, 9.538, 22.054], [7.11, 9.54, 23.526], [5.815, 7.787, 23.156], [0.564, 4.283, 23.157], [4.338, 0.789, 21.77], [1.81, 7.789, 21.568], [0.563, 7.785, 23.156], [5.99, 5.172, 17.571], [9.786, 2.68, 16.019], [0.566, 0.784, 23.157], [8.478, 9.537, 22.054], [0.55, 5.934, 19.338], [2.968, 9.61, 19.915], [9.59, 0.786, 21.769], [4.232, 2.394, 18.144], [7.06, 7.784, 21.569], [2.022, 9.301, 15.963], [1.861, 9.536, 23.527], [0.132, 5.91, 16.275], [7.112, 6.04, 23.529], [8.253, 6.147, 19.906], [5.47, 7.852, 17.742], [7.059, 4.464, 19.361], [0.335, 8.0, 17.689], [5.439, 0.662, 17.905], [1.461, 7.75, 19.495], [1.694, 4.238, 19.427], [3.227, 6.04, 22.054], [5.813, 0.787, 23.157], [4.67, 9.537, 23.581], [7.108, 2.536, 23.526], [4.347, 9.486, 18.386], [9.42, 9.493, 17.994], [9.921, 6.035, 23.579], [1.81, 4.288, 21.571], [0.975, 3.623, 17.694], [8.477, 2.534, 22.055], [8.478, 6.035, 22.054], [4.668, 2.541, 23.582], [0.404, 2.389, 19.703], [8.62, 4.336, 18.078], [3.518, 4.262, 18.464], [9.588, 4.283, 21.77], [8.194, 2.54, 19.906], [3.228, 2.54, 22.054], [7.06, 0.787, 21.57], [3.01, 2.255, 19.827], [5.813, 4.289, 23.158], [9.619, 2.619, 18.049], [7.058, 4.289, 21.571], [8.199, 7.794, 17.75], [1.81, 0.79, 21.569], [9.589, 7.786, 21.767], [6.957, 7.772, 19.426], [8.231, 9.522, 19.777], [2.93, 6.133, 19.99], [6.956, 0.864, 19.402], [4.311, 3.138, 16.148], [4.339, 7.789, 21.768], [9.92, 9.535, 23.581], [1.516, 0.732, 19.501], [3.195, 5.9, 16.581], [4.299, 6.159, 18.448], [2.928, 7.841, 18.07], [8.06, 5.103, 15.277], [5.816, 2.736, 19.26], [9.305, 1.459, 14.487], [3.653, 2.018, 14.264], [0.34, 9.55, 19.631], [1.836, 2.001, 11.026], [2.825, 5.768, 13.175], [0.482, 0.511, 17.498], [10.316, 4.797, 11.504], [7.08, 5.096, 12.877], [5.718, 6.135, 19.867], [4.864, 5.466, 14.776], [0.719, 4.022, 15.824], [9.564, 6.144, 18.025], [9.73, 6.366, 14.608], [7.856, 2.773, 13.844], [9.637, 4.863, 13.319], [6.589, 6.369, 15.907]]}, "structure_after_r2SCAN": {"cell_angstrom": [10.5, 10.5, 29.0], "elements": "Si Si O O O O Si Si O Si Si Si O O Si O O O O O Si Si Si O Si Si O O Si Si O Si O O O O O Si Si O O O O O O O O O O O Si O Si O O O Si O O O Si O O O O O O O O Si Si O O O O O O O O Hf Hf O Hf Hf O O Hf O O Hf Hf O O O Hf O O O O O O O Hf O O Hf Hf Hf Hf O O Hf Hf O O O Hf Hf O O O O O O Hf O O Hf Hf O O O O Hf O O Hf O O O Hf O Hf O O O Lu Lu O O Lu O Mg O O O Mg Mg Mg O O Lu", "tags": "010100010111011111010101011000001110111100011011101101011010000110011010122222112222222112211212121211111112222112212221112122121212211111221111111111111111111111", "positions_angstrom": [[0.085, 1.847, 6.489], [1.009, 8.035, 9.439], [5.733, 1.923, 9.152], [10.176, 0.373, 10.955], [9.48, 2.924, 5.858], [9.494, 8.159, 6.429], [8.336, 3.964, 6.485], [1.948, 0.341, 16.398], [6.788, 7.422, 6.199], [2.725, 3.367, 11.268], [6.854, 2.076, 10.308], [10.089, 9.338, 11.471], [6.843, 3.628, 5.91], [4.067, 7.163, 12.176], [5.234, 7.722, 11.281], [1.79, 4.693, 11.527], [5.996, 8.993, 11.966], [9.315, 9.949, 15.545], [8.656, 5.58, 6.38], [9.876, 9.233, 13.063], [0.212, 9.227, 6.78], [0.254, 1.827, 11.386], [4.4, 2.756, 8.757], [-0.049, 2.131, 12.893], [8.275, 7.118, 6.861], [8.907, 7.095, 9.848], [8.585, 0.899, 17.885], [4.267, 8.167, 5.418], [3.259, 9.254, 6.168], [3.869, 7.798, 8.536], [1.657, 8.867, 6.057], [5.261, 3.991, 6.171], [6.873, 3.686, 10.696], [8.591, 5.697, 10.677], [3.112, 0.675, 17.603], [4.216, 2.88, 5.546], [8.894, 8.45, 10.744], [6.229, 10.456, 12.678], [8.185, 4.381, 13.878], [3.606, 3.492, 9.921], [1.594, 2.156, 5.94], [10.28, 0.24, 6.293], [2.362, 7.375, 8.964], [4.735, 8.191, 9.812], [3.724, 3.323, 12.516], [8.092, 7.309, 8.481], [8.241, 1.679, 9.563], [8.25, 7.691, 14.542], [2.619, 4.222, 14.761], [3.715, 9.208, 7.738], [7.088, 5.187, 11.279], [5.027, 0.524, 13.554], [5.203, 6.975, 6.097], [6.211, 6.452, 10.835], [8.313, 3.641, 8.065], [7.58, 10.246, 13.639], [8.699, 9.188, 14.255], [0.012, 2.103, 8.091], [10.461, 6.774, 9.469], [4.516, 6.73, 7.537], [3.172, 1.799, 6.217], [5.078, 5.465, 5.471], [3.427, 1.845, 7.828], [1.546, 6.93, 14.202], [10.08, 3.114, 10.399], [3.462, 0.288, 5.661], [4.916, 3.97, 7.784], [0.977, 8.646, 10.943], [6.632, 1.056, 11.524], [9.313, 2.744, 8.959], [3.928, 4.697, 15.632], [0.502, 9.185, 8.399], [2.077, 1.394, 15.208], [4.569, 4.352, 21.692], [2.093, 2.596, 23.45], [4.902, 6.101, 23.503], [10.152, 2.594, 23.504], [2.093, 6.099, 23.45], [5.936, 9.539, 19.68], [1.811, 7.352, 16.161], [3.459, 9.598, 21.976], [7.342, 9.6, 23.448], [6.047, 7.847, 23.078], [0.795, 4.344, 23.079], [4.569, 0.849, 21.693], [2.042, 7.849, 21.491], [0.794, 7.845, 23.078], [6.174, 5.214, 17.509], [9.92, 2.768, 15.986], [0.798, 0.844, 23.079], [8.71, 9.597, 21.976], [0.773, 5.987, 19.239], [3.191, 9.672, 19.832], [9.822, 0.846, 21.692], [4.443, 2.452, 18.085], [7.292, 7.845, 21.491], [2.163, 9.344, 15.881], [2.093, 9.596, 23.45], [0.289, 5.949, 16.223], [7.343, 6.1, 23.451], [8.467, 6.211, 19.824], [5.663, 7.896, 17.631], [7.262, 4.522, 19.284], [0.52, 8.056, 17.63], [5.643, 0.722, 17.838], [1.672, 7.813, 19.426], [1.902, 4.289, 19.356], [3.458, 6.101, 21.977], [6.044, 0.847, 23.079], [4.901, 9.597, 23.503], [7.34, 2.596, 23.448], [4.553, 9.54, 18.298], [9.609, 9.544, 17.945], [10.152, 6.095, 23.501], [2.042, 4.348, 21.493], [1.189, 3.638, 17.637], [8.708, 2.594, 21.978], [8.709, 6.096, 21.976], [4.899, 2.601, 23.505], [0.615, 2.436, 19.662], [8.836, 4.386, 18.035], [3.731, 4.314, 18.415], [9.819, 4.343, 21.693], [8.409, 2.587, 19.826], [3.459, 2.6, 21.976], [7.292, 0.847, 21.492], [3.235, 2.298, 19.75], [6.044, 4.349, 23.08], [9.811, 2.66, 18.025], [7.289, 4.349, 21.494], [8.386, 7.861, 17.685], [2.042, 0.85, 21.492], [9.82, 7.846, 21.689], [7.164, 7.829, 19.36], [8.444, 9.58, 19.714], [3.14, 6.205, 19.917], [7.156, 0.923, 19.33], [4.48, 3.196, 16.09], [4.57, 7.849, 21.69], [10.152, 9.595, 23.503], [1.729, 0.783, 19.438], [3.32, 5.92, 16.546], [4.488, 6.215, 18.388], [3.124, 7.901, 17.986], [8.137, 5.177, 15.273], [6.032, 2.793, 19.189], [9.298, 1.517, 14.546], [3.793, 2.083, 14.224], [0.556, 9.609, 19.573], [1.833, 2.006, 11.069], [2.936, 5.764, 13.134], [0.667, 0.563, 17.431], [10.34, 4.784, 11.502], [7.123, 5.133, 12.861], [5.921, 6.204, 19.791], [4.961, 5.535, 14.712], [0.882, 4.061, 15.792], [9.741, 6.199, 17.973], [9.829, 6.381, 14.594], [7.838, 2.834, 13.903], [9.667, 4.885, 13.297], [6.677, 6.487, 15.873]]}, "run_times": ["melt and quench of 2 cells with the learned potential PET-MAD, 64 runs (162 atoms): 2,270 to 4,951 s each on 4 vCPUs (AMD EPYC, Intel Xeon).", "r²SCAN relaxation, 128 runs (162 atoms): 87 to 965 s each on 16 vCPUs (AMD EPYC, Intel Xeon).", "HSE06 single point, 4 runs (162 atoms): 624 to 1,263 s each on 16 vCPUs (AMD EPYC, Intel Xeon)."]}